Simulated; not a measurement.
{"step": "Ir(CH2CHCH2)(CO)3* → Ir(CO)3* + CH2CHCH2*", "covered_by": "NH*, 9 in the cell, or 5.6 a nm²", "face": "Ir(111)", "about": "Part of a network of reactions for the thermal atomic layer deposition of Ir on itself. The slab was cut from the crystal at rev-vdW-DF2's lattice (a = 3.859 Å), and is 11.1 Å thick, with its lowest 67% of atoms held. In rev-vdW-DF2's tests of this slab with Cl, CO and an adatom, a finer k-mesh than the energies' moved an energy of adsorption by up to 0.02 eV (1.0%), a wider cell (where the site was the same) by 0.05 eV (2.3%), and more held layers by 0.06 eV (2.9%), where the percentages are of those energies' mean size.", "method": "Plane-wave PAW DFT in our DFT code. rev-vdW-DF2 made the structures and vibrations, from starts that learned potentials proposed, and r²SCAN+rVV10, optB88-vdW and RPBE are single points on those structures. optB88-vdW is close kin to rev-vdW-DF2, so their agreement shows little. RPBE has no dispersion, so it binds large fragments too weakly, to the slab and to each other. A star marks what is adsorbed. Energies are electronic, with no zero-point energy unless they say so. PET-MAD ran with D3 dispersion. The slab is Ir150, with its lowest 100 atoms held, in a cell of 1.61 nm² by 30 Å, with a dipole correction. Its k-mesh is 2×2 shifted for structures and 3×3 shifted for energies, which are extrapolated from a Gaussian smearing of 0.2 eV. Each energy had a search for lower electronic states. rev-vdW-DF2's also tested for a magnet, and the other methods have spin only where it found one. In a bond or a structure the slab's atoms are marked (s) and the layer's (l), and z is from the slab's highest atom under the layer alone. Atoms count as bonded within 1.22 times the sum of their covalent radii plus 0.1 Å, and hollows of different stacking aren't told apart. Wavenumbers are with the slab held still, so by the reduced mass the stretch of a bond to one of its atoms is too low, by up to about half where that atom is much the lighter. The layer is held still too, so the stretch of a heavy atom's bond to one of its light atoms can be several times too low. The layer's copies are spectators, and whatever the equation names is added to them. Every structure has that same count, which stay whole on the slab but are arranged anew, and its energy is taken against the layer alone, as its own search arranged it, which needn't be the lowest way. What is added can squeeze the spectators into the rest of a small cell, which can cost more than on a wide face at this coverage. Only a metal atom that is added, bare or in a complex, may bond to spectators, and not if one of its ligands is their like. Any other bond to one counts as another species, and so as another step. Whether such a layer would form, or last at a process's temperature, isn't tested here. Each reactant and product is at its lowest found, in a cell of its own with the whole layer. But Ir(CH2CHCH2)(CO)3* was sought by landing the free molecule, so a lower form may lie behind a barrier. A path may pass through such a form, and the values still count from the given one.", "the_layer_alone_in_rev-vdW-DF2": {"copies_by_their_bonds": {"N to 3 Ir": 9}}, "search": "The learned potential PET-MAD began 32 scans, tried tops in 80 further arrangements of the spectators, and refined the lowest. A further search put DFT's top on the clean face among the spectators. Another search began from a low pose of Ir(CH2CHCH2)(CO)3* that DFT had relaxed. DFT tried only the lowest few paths, and a lower one may exist. Moves between sites, of the spectators too, are taken to be faster than the step.", "known_errors": ["Against 15 barriers of small molecules on Ru, Rh, Ir and NiAl, derived from measurements (three are those of functionals that match molecular beams, one of them RPBE), the mean absolute error was 0.41 eV (46% of the mean size) in rev-vdW-DF2, 0.50 (55%) in r²SCAN+rVV10, 0.35 (39%) in optB88-vdW and 0.16 (18%) in RPBE. On average rev-vdW-DF2 put the 7 from the gas 0.56 eV (77%) too low, the 5 splittings on the surface 0.29 eV (31%) too low and the 3 recombinations 0.28 eV (22%) too high. In rev-vdW-DF2, 29 differences between them of over 0.2 eV (0.87 on average) were 58% off, and 86% had the right sign. So rev-vdW-DF2 missed our pass mark (0.2 eV and 25%, with differences under 50% off and 85% right in sign). RPBE met it. Trends between faces are barely tested. No measured case had a halogen, a precursor or a large ligand, or was on Mo or a silicide.", "In all 26 whole reactions that were checked against tabulated enthalpies (of metal halides, carbonyls and RuO₄), all four methods put the way from the gaseous precursor to the film too far uphill, by a mean 1.6 to 1.9 eV a molecule (47% to 57% of the mean size). Their spread doesn't show this error, and how it's shared among the steps is unknown.", "That check is of clean faces. Among spectators only two values were checked, water's binding among O on Ru and CO's barrier to burning among O on Rh (with 0.44 of a layer, against the measured 0.5), and the mean absolute error was 0.18 eV (20% of the mean size) in rev-vdW-DF2, 0.33 (37%) in r²SCAN+rVV10, 0.18 (21%) in optB88-vdW and 0.27 (30%) in RPBE. These are too few for a pass.", "A lower arrangement may exist. A fragment that is no step's reactant has seldom had such a start.", "Of 161 random states and tops on covered faces, a search twice as long from another seed found one lower by over 0.1 eV for 29 (18%), by 1.12 eV at most, and only a higher one for 25. It found one for 1 of the 2 that had none.", "In 14 random cases with no spin in the narrower cells, VASP's r²SCAN+rVV10 gave the saddles' heights over their two ends within 0.008 eV of this program's on average (1.0% of their mean size), and 0.04 eV at worst."], "outcome": "On the lowest proposed path DFT found no saddle, and its start relaxed straight to the products. The top is no stationary point: DFT relaxed it with its reacting coordinates held where PET-MAD's path was highest, and with springs on any other bond within the adsorbate that was about to part.", "top_above_the_reactants_eV": {"covered": {"rev-vdW-DF2": 0.94, "r²SCAN+rVV10": 1.0, "optB88-vdW": 1.0, "RPBE": 1.11, "range": "0.17 eV, 17% of their mean size (0.06 eV without RPBE)"}, "clean": {"rev-vdW-DF2": 0.57, "r²SCAN+rVV10": 0.55, "optB88-vdW": 0.64, "RPBE": 0.96}}, "top_above_the_free_molecule_eV": {"covered": {"rev-vdW-DF2": -1.87, "r²SCAN+rVV10": -2.52, "optB88-vdW": -1.73, "RPBE": 0.65, "range": "3.17 eV, 187% of their mean size (0.79 eV without RPBE)", "signs": "differ, but only by RPBE's"}, "clean": {"rev-vdW-DF2": -3.34, "r²SCAN+rVV10": -4.01, "optB88-vdW": -3.14, "RPBE": -0.83}}, "entrance": "PET-MAD pressed the molecule through the layer onto the slab and lifted it off in several ways, and DFT relaxed only the highest point of the lowest one or two, with the height of its centre held and springs that keep its bonds from stretching far, which can raise it. A point whose layer then moved by over 0.8 Å is passed over, so the easiest way in may be lower. It lay 3.5 Å from the slab, and at -0.47 eV against the free molecule in rev-vdW-DF2. So no clear barrier over the gas was seen, but the potential may hide one further in.", "rates": {"about": "By transition-state theory, at kT/h over the highest in free energy of the top and the two sides, with no tunnelling, diffusion or count of equivalent paths. Where two fragments meet, a constant is per site, and is to be multiplied by both coverages. The adsorbate's atoms vibrate harmonically on a rigid slab, with imaginary modes and those under 50 cm⁻¹ raised to that, which understates the entropy of what is loosely bound. They leave out the layer's own vibrations and the entropy of its arrangements. The products apart have no energy here, so no rise to them is counted.", "°C": [200, 300, 400], "forward": {"rev-vdW-DF2_zero_point_change_to_the_top_eV": -0.08, "rev-vdW-DF2_prefactor_over_the_top_at_300_°C_per_s": "2.6e+12", "log10_rate_constant_per_s": {"rev-vdW-DF2": [3.2, 4.8, 6.0], "r²SCAN+rVV10": [2.6, 4.4, 5.6], "optB88-vdW": [2.6, 4.3, 5.5], "RPBE": [1.4, 3.4, 4.7], "range": [1.8, 1.4, 1.3], "range_without_RPBE": [0.6, 0.5, 0.5]}}, "from_the_gas": {"about": "Of an ideal gas that is trapped at every collision, and then either leaves or takes this step, on 15 sites a nm². It assumes a free way to where the path begins, which may be a ready hole in the layer, so the real chance may be orders of magnitude lower.", "collisions_per_site_and_s_at_10_Pa": [4500.0, 4100.0, 3800.0], "log10_chance_per_collision_if_the_way_in_is_free": {"rev-vdW-DF2": [0.0, 0.0, 0.0], "r²SCAN+rVV10": [0.0, 0.0, 0.0], "optB88-vdW": [0.0, 0.0, 0.0], "RPBE": [-14.5, -13.3, -12.5], "range": [14.5, 13.3, 12.5], "range_without_RPBE": [0.0, 0.0, 0.0]}}}, "in_rev-vdW-DF2": {"apart": {"Ir(CH2CHCH2)(CO)3*": "Ir to 3 Ir; C to 1 Ir (×2); C to 3 Ir"}, "along_the_path": {"top": {"eV_against_the_top_on_the_structures_mesh": 0.0, "parting_Ir1–C7_Å": 3.19, "bonded": "Ir to 3 Ir; C to 1 Ir (×5)"}, "after": {"eV_against_the_top_on_the_structures_mesh": -0.11, "parting_Ir1–C7_Å": 2.83, "bonded": "Ir to 3 Ir; C to 1 Ir (×5)"}}, "at_the_top": {"bonds_to_the_slab_Å": {"Ir1–Ir(s)": [2.64, 2.64, 3.03], "C2–Ir(s)": [2.15], "C5–Ir(s)": [2.14], "C7–Ir(s)": [2.17], "C10–Ir(s)": [2.14], "C14–Ir(s)": [2.11]}, "own_bonds_Å": {"C2–C5": 1.5, "C5–C7": 1.49, "Ir1–C10": 1.97, "C10–O11": 1.19, "Ir1–C12": 1.86, "C12–O13": 1.16, "Ir1–C14": 1.99, "C14–O15": 1.19}, "bader_charge_e": -0.86, "bader_charges_e": {"Ir1": 0.36, "C2": -0.11, "C5": -0.07, "C7": -0.15, "C10": 0.77, "O11": -1.14, "C12": 0.9, "O13": -1.12, "C14": 0.77, "O15": -1.13}, "work_function_eV": {"the_layer_alone": 3.59, "with_it": 4.26}, "wavenumbers_cm-1": "13i 53 59 66 89 98 127 151 196 209 228 243 368 370 399 423 430 444 453 465 489 517 530 553 554 578 712 852 890 950 1002 1041 1051 1121 1258 1336 1383 1726 1766 1969 2631 2877 2918 2949 3010", "to_the_nearest_spectators_Å": ["O11–H(l) 2.45", "C14–N(l) 3.02", "H4–N(l) 3.08"], "structure_Å": "Ir1 0.00 0.00 2.10; C2 -3.62 0.75 1.91; H3 -2.70 0.96 2.48; H4 -4.45 1.35 2.31; C5 -3.94 -0.71 1.83; H6 -4.78 -1.05 2.46; C7 -2.75 -1.60 1.79; H8 -3.04 -2.69 1.88; H9 -1.96 -1.44 2.55; C10 1.33 -1.46 2.02; O11 2.04 -2.14 2.68; C12 -0.29 -0.13 3.93; O13 -0.50 -0.22 5.07; C14 -0.53 1.91 2.00; O15 -0.70 2.89 2.66; Ir(s) -1.80 -1.06 -0.09; Ir(s) 0.98 -1.15 -0.07; Ir(s) -0.54 1.43 -0.05; Ir(s) -3.23 1.32 -0.13; Ir(s) -4.53 -0.97 -0.21; H(l) 3.48 -4.06 2.17; N(l) 2.17 2.94 1.12; N(l) -7.18 2.15 1.14"}}, "doubts": ["Some of these results are doubtful; see the notes after them."], "notes_on_the_results": {"doubts": ["Ir(CH2CHCH2)(CO)3* has a ligand that touches its Ir only by another atom than the usual C, which is 2.81 Å away.", "Ir(CH2CHCH2)(CO)3* is 0.13 eV higher in rev-vdW-DF2 in the lowest pose found with no bond past the usual limit.", "In rev-vdW-DF2 1 of 7 starts of Ir(CH2CHCH2)(CO)3* didn't stay as they were. The lowest of those became Ir(CH2CHCH2)(CO)2* + CO*, 0.23 eV below the given state, which may be short-lived.", "Ir(CH2CHCH2)(CO)3* on the clean face has a ligand that touches its Ir only by another atom than the usual C, which is 2.81 Å away.", "Ir(CH2CHCH2)(CO)3* on the clean face is 0.35 eV higher in rev-vdW-DF2 in the lowest pose found with no bond past the usual limit.", "In rev-vdW-DF2 2 of 6 starts of Ir(CH2CHCH2)(CO)3* on the clean face didn't stay as they were. The lowest of those became Ir(CH2CHCH2)(CO)2* + CO*, 0.31 eV below the given state, which may be short-lived.", "On PET-MAD 58 of 112 starts of Ir(CH2CHCH2)(CO)3* on the clean face broke up, so it may split as it lands. Its state is only the lowest that stayed whole."]}, "run_times": ["a search for a fragment's layers with the learned potential PET-MAD (200 atoms): 5,851 s on 16 vCPUs (AMD EPYC).", "anneals by molecular dynamics, and relaxations with a learned potential, and not DFT (168 atoms): 184 s on one shared H100.", "relaxations with a learned potential, and not DFT (168 atoms): 2 s on one shared H100.", "rev-vdW-DF2 relaxation of a slab in our DFT code, 5 runs (168 atoms): 226 to 604 s each on 16 vCPUs (AMD EPYC, Intel Xeon).", "a run of our DFT code that needed more memory, 3 runs (168 to 183 atoms): 268 to 315 s each on 16 vCPUs (AMD EPYC).", "rev-vdW-DF2 single point on a slab in our DFT code, with a search for lower electronic states, 3 runs (168 to 183 atoms): 961 to 1,801 s each on 32 vCPUs (AMD EPYC, Intel Xeon).", "a search for a fragment's poses with the learned potential PET-MAD (165 atoms): 4,742 s on 16 vCPUs (AMD EPYC).", "a search for a step's saddles with the learned potential PET-MAD, 4 runs (165 to 183 atoms): 1,937 to 6,407 s each on 16 vCPUs (AMD EPYC, Intel Xeon).", "a search for a fragment's poses among spectators with the learned potential PET-MAD (183 atoms): 1,549 s on 16 vCPUs (AMD EPYC).", "rev-vdW-DF2 search for a saddle and its ends in our DFT code, with the learned potential PET-MAD choosing the steps, 3 runs (183 atoms): 1,201 to 7,313 s each on 16 vCPUs (Intel Xeon).", "r²SCAN+rVV10 single point on a slab in our DFT code, with a search for lower electronic states, 2 runs (168 to 183 atoms): 834 to 1,297 s each on 16 vCPUs (AMD EPYC, Intel Xeon).", "optB88-vdW single point on a slab in our DFT code, with a search for lower electronic states, 2 runs (168 to 183 atoms): 304 to 604 s each on 16 vCPUs (AMD EPYC, Intel Xeon).", "RPBE single point on a slab in our DFT code, with a search for lower electronic states, 2 runs (168 to 183 atoms): 168 to 359 s each on 16 vCPUs (AMD EPYC, Intel Xeon).", "rev-vdW-DF2 single point on a slab in our DFT code, with a search for lower electronic states (168 atoms): 190 s on 16 vCPUs (Intel Xeon).", "rev-vdW-DF2 force constants of an adsorbate by finite differences in our DFT code, 3 runs (183 atoms): 1,785 to 3,307 s each on 16 vCPUs (AMD EPYC, Intel Xeon)."]}